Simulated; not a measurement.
{"formula": "PbNb3S6", "space_group": "P6_3/mcm", "property": "Seebeck coefficient against doping and temperature", "of": {"carriers": "electrons"}, "method": {"name": "Boltzmann equation at a constant relaxation time, on r²SCAN's bands with spin–orbit coupling", "program": "The DFT code and BoltzTraP2 26.3.1", "known_error": "In our tests on six undoped semimetals at 300 K, it had the wrong sign in four, and missed the measured coefficients by 9 to 177 μV/K. In later tests with the DFT code on ScAs and WSi₂, whose bands overlap by over 1 eV, it had the right signs, and missed their small coefficients by up to 7 μV/K. Our only test on a doped crystal whose bands overlap by over 0.1 eV in r²SCAN was Cu₃SbSe₄, which is really a semiconductor, and there it missed measured coefficients by up to 340 μV/K. Our checks add no k-points between the lines that a note describes, so a value can occasionally be off by several times what they show, above all where many bands cross near an edge, as in a supercell."}, "notes": ["Each mass is that of one parabolic band with as many electrons and the same conductivity or Seebeck coefficient. Those are of the electrons alone, and count the undoped crystal's own among them. The Seebeck mass is null where no such band was found.", "While one sign of carrier conducts, the coefficient depends on how the relaxation time changes with energy, and not on its length. The second set of values has scattering in proportion to the density of states, which in doped crystals missed measurements by more, nearly always falling short, and sometimes had the wrong sign. Among undoped semimetals it had the measured sign in CoSi, NbP, NbAs, TaAs and ScAs, but on r²SCAN's bands not in Fe₂VAl.", "Doping only moves the Fermi level in the static crystal's bands, which is crude at 10²¹ per cm³. Phonon drag and polarons are left out, and whether the crystal can be so doped or so heated isn't calculated."], "caution": "Some of these results are doubtful; see the notes after them.", "values": {"net_doping_per_cm3": [1e+18, 1e+19, 1e+20, 1e+21], "seebeck_coefficient_microvolt_per_K": {"300 K": [14, 14, 15, 20], "600 K": [29, 29, 29, 38], "900 K": [41, 41, 42, 52]}, "seebeck_coefficient_with_scattering_by_density_of_states_microvolt_per_K": {"300 K": [2, 2, 2, 6], "600 K": [2, 2, 2, 5], "900 K": [0, 0, 0, 5]}, "seebeck_coefficient_by_axis_microvolt_per_K": {"a": {"300 K": [14, 14, 15, 20], "600 K": [29, 29, 29, 38], "900 K": [40, 40, 41, 52]}, "c": {"300 K": [15, 15, 15, 16], "600 K": [32, 32, 32, 40], "900 K": [56, 56, 57, 65]}}, "conductivity_over_relaxation_time_1e18_per_ohm_m_s": {"300 K": [93, 93, 91, 77], "600 K": [90, 90, 89, 75], "900 K": [87, 87, 86, 72]}, "conductivity_over_relaxation_time_by_axis_1e18_per_ohm_m_s": {"a": {"300 K": [140, 140, 130, 110], "600 K": [130, 130, 130, 110], "900 K": [130, 130, 130, 110]}, "c": {"300 K": [5.3, 5.3, 5.3, 4.5], "600 K": [5.3, 5.3, 5.2, 4.4], "900 K": [5.2, 5.2, 5.1, 4.2]}}, "undoped_seebeck_coefficient_microvolt_per_K": {"300 K": 14, "600 K": 29, "900 K": 41}, "undoped_seebeck_coefficient_with_scattering_by_density_of_states_microvolt_per_K": {"300 K": 2, "600 K": 2, "900 K": 0}, "undoped_seebeck_coefficient_by_axis_microvolt_per_K": {"a": {"300 K": 14, "600 K": 29, "900 K": 40}, "c": {"300 K": 15, "600 K": 32, "900 K": 56}}, "undoped_conductivity_over_relaxation_time_1e18_per_ohm_m_s": {"300 K": 93, "600 K": 90, "900 K": 87}, "undoped_conductivity_over_relaxation_time_by_axis_1e18_per_ohm_m_s": {"a": {"300 K": 140, "600 K": 130, "900 K": 130}, "c": {"300 K": 5.3, "600 K": 5.3, "900 K": 5.2}}, "undoped_carriers_of_each_sign_per_cm3": {"300 K": 2.7e+21, "600 K": 2.8e+21, "900 K": 2.8e+21}, "fermi_level_above_the_conduction_band_bottom_eV": {"300 K": [0.65, 0.65, 0.65, 0.72], "600 K": [0.65, 0.65, 0.66, 0.73], "900 K": [0.66, 0.66, 0.67, 0.74]}, "conductivity_mass_in_electron_masses": {"300 K": [2.7, 2.7, 2.7, 3.2], "600 K": [2.8, 2.8, 2.8, 3.3], "900 K": [2.9, 2.9, 2.9, 3.5]}, "seebeck_mass_in_electron_masses": {"300 K": [null, null, null, null], "600 K": [null, null, null, null], "900 K": [null, null, null, null]}, "overlap_of_these_bands_eV": 1.35}, "structure": {"cell": {"a": 5.842, "c": 14.881}, "sites": [["Pb", "2b", 0, 0, 0], ["Nb", "2a", 0, 0, 0.25], ["Nb", "4c", "1/3", "2/3", 0.25], ["S", "12k", 0.3359, 0, 0.1462]], "relaxed_in": "r²SCAN", "starting_structure": "a calculated one from the Materials Project"}, "ground_state": {"method": "r²SCAN", "program": "dft", "energy_above_hull_meV_per_atom": 0, "magnetic_order": "none"}, "notes_on_the_results": {"notes": ["The undoped crystal's own electrons and holes change the coefficient by 10 μV/K or more up to 10²¹ per cm³ at 300 K, up to 10²¹ at 600 K and up to 10²¹ at 900 K, and the second set's often at heavier doping and lower temperature too. Those values, of which some even have their sign reversed, hang on the overlap, and on giving electrons and holes the same relaxation time. r²SCAN can close a real gap. HSE06 gives these bands no gap.", "The bands have an overlap of 1.35 eV, against an overlap of 1.35 eV without spin–orbit coupling. A narrow gap or an overlap can change much with the method, and these results with it.", "The sums count the calculated bands' states within 1.2 eV of the band edges, with BoltzTraP2's limit on the Fermi function's argument (fd._FD_XMAX) set to 60. For the second set, our script finds the mean squared velocity at each energy in bins of 0.005 meV, on up to eight randomly shifted k-meshes.", "BoltzTraP2 interpolated the bands from 588 k-points that symmetry leaves distinct, and misses further points in and around the overlap by about 1 meV. The crystal's lattice planes lie up to 14.9 Å apart, so each k-point near a band edge was put on a line of 12 across the zone, at right angles to those planes. As a check, the sums were repeated with lines of half as many, and with a Fourier series that is smoother from one line to the next, and on a coarser mesh of the interpolated bands, each time with other random shifts. That changes the given tables of Seebeck coefficients and conductivities by 2% or less, with a coefficient's size taken as at least 86 μV/K and at most 500.", "If the real crystal has a gap, even HSE06 may leave it too narrow or closed, since the structure was relaxed without one, which can move the bonds that set it.", "The undoped values hang on the overlap, and the coefficient above all on the assumption that electrons and holes have the same relaxation time.", "The values without an axis are for grains of all orientations side by side. It can conduct under 5% as well along c as it does at best, so the coefficient there is of little use, and a few carriers of the other sign can set it.", "No doping that was calculated gives the coefficient the carriers' own sign, so they have no power factor."]}, "run_times": {"this_property": ["r²SCAN+SOC single point with band energies, 4 runs (20 atoms, 147 k-points): from 20 s (bands at 12 k-points) to 2.0 min (bands at 189 k-points) on 16 vCPUs (Intel Xeon), summing to 4.7 min.", "r²SCAN+SOC single point with band energies, 2 runs (20 atoms, 147 k-points): 3.6 min (bands at 149 k-points) and 4.3 min (bands at 148 k-points) on 16 vCPUs (Intel Xeon).", "BoltzTraP2, band interpolation and Boltzmann transport, 4 runs (20 atoms, 12 bands): from 25 s to 59 s (both of those: 588 irreducible k-points) on 4 vCPUs (AMD EPYC), summing to 2.8 min.", "Together these used 3.6 vCPU-hours."]}}